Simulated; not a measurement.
{"formula": "NiTi2S4", "space_group": "C2/m", "property": "effective masses", "method": {"name": "HSE06 without spin–orbit coupling or phonons, as the bare bands' conductivity masses, averaged over each edge's carriers at 300 K", "program": "dft"}, "notes": ["HSE06 can open a false gap in a magnetic chalcogenide, pnictide or intermetallic compound of V, Cr, Fe, Co or Ni that is really a metal, or make a real gap far too wide: in one of our tests three times the measured one.", "Coordinates of k are in the reciprocal axes of the conventional cell.", "The remaining notes are on the crystal's structure and ground state.", "The crystal lies 8 meV per atom above another structure of this formula, one built by analogy with a form of NiZr₂S₄, in space group Cm.", "A real form can lie above another if it is made at high pressure or temperature. DFT can also misrank two forms, as r²SCAN puts rutile above anatase, and hcp Co above bcc.", "Without a U, r²SCAN can turn an insulating sulfide or selenide with moments into a metal, as r²SCAN did GaV₄S₈ in our tests, though most such metals had no gap in HSE06 either.", "r²SCAN can give a metal moments that are too large, or that the real one lacks, and can choose the wrong order."], "caution": "Some of these results are doubtful; see the notes after them.", "structure": {"cell": {"a": 12.759, "b": 3.411, "c": 5.901, "beta": 117.47}, "sites": [["Ni", "2a", 0, 0, 0], ["Ti", "4i", 0.2575, 0, 0.2641], ["S", "4i", 0.1201, 0, 0.447], ["S", "4i", 0.3757, 0, 0.0382]], "relaxed_in": "r²SCAN", "starting_structure": "a calculated one from the Materials Project"}, "values": {"electron_mass_mₑ": 0.87, "electron_mass_in_the_lightest_direction_mₑ": 0.62, "electron_mass_in_the_heaviest_direction_mₑ": 2.9, "electron_density_of_states_mass_mₑ": 1.2, "effective_density_of_conduction_states_at_300_K_per_cm3": 3.4e+19, "hole_mass_mₑ": 0.94, "hole_mass_in_the_lightest_direction_mₑ": 0.73, "hole_mass_in_the_heaviest_direction_mₑ": 1.2, "hole_density_of_states_mass_mₑ": 0.95, "effective_density_of_valence_states_at_300_K_per_cm3": 2.3e+19}, "ground_state": {"method": "r²SCAN", "program": "dft", "energy_above_hull_meV_per_atom": 8, "magnetic_order": "ferrimagnetic"}, "notes_on_the_results": {"notes": ["Electrons at 300 K, from the DFT code's levels in HSE06, without spin–orbit coupling, which isn't set up here for magnets. The sums are on a k-mesh of 9,216 points, which is filled where there are carriers. HSE06's levels were found at 1,742 distinct points, and give a gap of 0.37 eV. Of the electrons, 94% lie in two valleys near k = (0.14, 0, 0.11), 3% in one valley at the zone-boundary point k = (0.5, 0.5, −0.5), 0.05 eV further from the gap and 3% in one valley at the zone-boundary point k = (0.5, 0.5, −0.5), 0.05 eV further from the gap.", "Over all their valleys, the conductivity mass is 0.62 mₑ along b, 0.67 at 26° from a and 2.95 at 26° from the normal to the ab plane, with a harmonic mean of 0.87. The density-of-states mass is 1.22 mₑ, and so the complexity factor is 1.7, which is that mass over the conductivity mass's harmonic mean in all three directions, both unrounded, to the power 3/2. Among the calculated states within 0.1 eV of the edge and the valleys within 0.2 eV, the next band of its spin lies at least 0.35 eV higher at the same wavevector.", "HSE06 can misplace one valley against another by 0.1 eV. The assured values, the least that are left with any one moved that far, though none beyond 0.2 eV is moved towards the edge, are 0.55 mₑ for the density-of-states mass and 0.9 for the complexity factor. With such a move either way, of the farther valleys too, or with none, the conductivity mass is estimated at 0.38 to 0.62 mₑ in whichever direction is then lightest, and 1.02 to 3.89 in the heaviest.", "The electrons' edge is of the minority spin. The density-of-states mass is that of one band with both spins which would hold as many carriers. In these bands the largest site moment is 1.40 μB, against r²SCAN's 0.85 μB. The masses are averaged over any magnetic domains, with the moments held in their order, which a real crystal may have lost at 300 K.", "Holes at 300 K, from the DFT code's levels in HSE06, without spin–orbit coupling, which isn't set up here for magnets. The sums are on a k-mesh of 8,064 points, which is filled where there are carriers. HSE06's levels were found at 1,875 distinct points, and give a gap of 0.38 eV. The holes lie in two valleys near k = (0, 0.35, 0). Another maximum is 0.13 eV further from the gap, in two valleys near k = (0.87, 0.2, −0.52).", "Over all their valleys, the conductivity mass is 0.73 mₑ at 19° from the normal to the ab plane, 0.99 along b and 1.23 at 19° from a, with a harmonic mean of 0.94. The density-of-states mass is 0.95 mₑ, and so the complexity factor is 1.0, which is that mass over the conductivity mass's harmonic mean in all three directions, both unrounded, to the power 3/2. Among the calculated states within 0.1 eV of the edge and the valleys within 0.2 eV, the next band of its spin lies at least 0.43 eV lower at the same wavevector.", "HSE06 can misplace one valley against another by 0.1 eV. The assured values, the least that are left with any one moved that far, though none beyond 0.2 eV is moved towards the edge, are 0.94 mₑ for the density-of-states mass and 1.0 for the complexity factor. With such a move either way, of the farther valleys too, or with none, the conductivity mass is estimated at 0.73 to 0.86 mₑ in whichever direction is then lightest, and 1.22 to 1.56 in the heaviest.", "The holes' edge is of the minority spin. The density-of-states mass is that of one band with both spins which would hold as many carriers. In these bands the largest site moment is 1.40 μB, against r²SCAN's 0.85 μB. The masses are averaged over any magnetic domains, with the moments held in their order, which a real crystal may have lost at 300 K.", "These values aren't quite converged: between two k-meshes the masses differ by up to 8%, and the complexity factors by up to 3%."], "on_the_method": {"known_error": "We have no test on magnets or on so narrow a gap, and in our tests on 15 crystals without moments and with gaps over 1 eV, HSE06's electron masses were typically 10% from the measured ones, while holes' are less sure."}}, "run_times": {"this_property": ["HSE06 single point with band energies, 157 runs (7 atoms, 135 k-points, spin-polarised): from 3.9 min (bands at 1 k-point) to 25 min (bands at 21 k-points) on 16 vCPUs, summing to 26 h.", "PBEsol+U single point, 7 runs (7 atoms, 36 k-points, spin-polarised): 9 to 34 s each on 4 vCPUs (Intel Xeon), summing to 1.8 min.", "PBEsol+U search for the lowest filling of the orbitals (7 atoms, 36 k-points, spin-polarised, light settings): 41 s on 4 vCPUs (Intel Xeon).", "Together these used 412 vCPU-hours."]}}